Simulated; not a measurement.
{"material": "La₅Si₃ on BAs(001)", "family": "metallic compounds on III–V and II–VI semiconductors", "design": {"semiconductor": "BAs", "face": "(001)", "contact": "La5Si3"}, "name": "La₅Si₃ on BAs(001)", "semiconductor": "BAs", "semiconductor_face": "(001)", "contact": "La5Si3", "contact_structure": "relaxed from COD 1531377", "contact_space_group": "I4/mcm", "spin": "none, so any magnetic order is left out", "terminating_element": null, "segregated_element": null, "method": "Periodic cells of alternating semiconductor and contact, each with two interfaces and its own orientation of the contact, which takes the strain. The learned potential PET-MAD chose each cell's endings and arrangement. Our DFT code then relaxed all but the semiconductor's middle in r²SCAN (PAW, 480 eV). A barrier joins r²SCAN's Fermi level to the bulk's HSE06 band edges through the electrostatic potential in that middle, with spin–orbit coupling in the valence edge. It and the interface energy are means of the cell's two interfaces. The interface energy is against the bulk semiconductor and the strained contact, whose strain energy is the learned potential's, at the chemical potentials given, which are in the middle of any range that is left free, and against the pure element for any added atoms. That with no reservoir has each cell at the potentials that favour it least, of those that the two crystals allow. A relaxation has settled once its forces are under 0.12 eV/Å and the next step promises under 0.03 eV, or once they are under 0.35 eV/Å and two steps have gained under 0.03 eV.", "check_against_measurements": {"summary": "This method failed its comparison with measurements on such contacts. Against 47 published barriers of cleanly laid contacts on III–V crystals, nearly all pure metals and two on an antimony-covered face, it was 0.30 eV off (root mean square), and 0.19 eV too low on average. The difference between two contacts on one crystal was 0.22 eV off, which is worse than the 0.17 eV of predicting none, though the difference between two semiconductors under one metal did beat that. These compounds, the ordered alloys and interface energies are unchecked. So these values are this method's, and aren't known to be a real contact's.", "properties": {}}, "notes": ["arsenic's chemical potential is against its layers as r²SCAN relaxed them, which lie much further apart than in grey arsenic", "every interface is clean and at 0 K; the search lets the outer 3 to 4 Å of each crystal mix, which for a reactive metal can take up most or all of the contact, as that may be only 11 Å thick", "the search is short and can miss the lowest arrangement, and the barriers have no image lowering or band bending", "the k-mesh is shifted to leave out the zone's centre, so states at a band's very edge aren't sampled; a negative barrier means that the Fermi level lies in the band, and its size is rough", "VASP supplied the band edges' small steps from the k-mesh to the true extrema, and the spin–orbit shift"], "caution": "Some of these results are doubtful; see the notes after them.", "electron_barrier_eV": 1.13, "hole_barrier_eV": 0.63, "hse06_band_gap_eV": 1.76, "interface_energy_J_per_m2": -0.91, "interface_energy_with_no_reservoir_J_per_m2": -0.54, "values_are": "means over the cells", "cells_without_a_result": 0, "barrier_standard_error_eV": 0.14, "barrier_standard_error_is": "from the 0.14 eV by which such a contact's cells usually scatter", "chemical_potentials_against_the_elements_eV": {"B": -0.1, "As": -0.1, "La": -0.54, "Si": -0.9}, "cells": [{"contact_face": "(001)", "contact_strains_percent": [-6.1, -6.1], "area_angstrom2": 57.3, "formula": "As58B50La20Si10", "electron_barrier_eV": 1.13, "hole_barrier_eV": 0.63, "interface_energy_J_per_m2": -0.91, "rough_electron_barriers_at_the_semiconductors_upper_and_lower_faces_from_the_field_in_its_middle_eV": [1.18, 1.07], "k_mesh": [4, 4, 1], "largest_force_eV_per_angstrom": 0.116, "relaxation_settled": true, "thickest_mixed_layer_angstrom": 0.2, "contact_atoms": 30, "contact_atoms_over_3.6_angstrom_from_the_semiconductors": 19, "structure_from_the_learned_potential": {"lattice_angstrom": [[3.384, 6.769, 0.0], [-6.769, 3.384, 0.0], [-1.676, -1.397, 40.89]], "species": ["La", "La", "Si", "Si", "Si", "Si", "La", "As", "La", "La", "La", "As", "As", "As", "As", "As", "As", "B", "B", "B", "B", "B", "As", "As", "As", "As", "As", "B", "B", "B", "B", "B", "As", "As", "As", "As", "As", "B", "B", "B", "B", "B", "As", "As", "As", "As", "As", "B", "B", "B", "B", "B", "As", "As", "As", "As", "As", "B", "B", "B", "B", "B", "As", "As", "As", "As", "As", "B", "B", "B", "B", "B", "As", "As", "As", "As", "As", "B", "B", "B", "B", "B", "As", "As", "As", "As", "As", "B", "B", "B", "B", "B", "As", "As", "As", "As", "As", "B", "B", "B", "B", "B", "As", "As", "As", "As", "As", "B", "B", "B", "B", "B", "As", "As", "As", "As", "As", "La", "La", "As", "La", "La", "Si", "Si", "Si", "Si", "La", "La", "La", "La", "La", "La", "Si", "Si", "La", "La", "La", "La"], "cartesian_positions_angstrom": [[-3.382, 4.768, -16.895], [1.641, 6.522, -16.661], [-1.144, 2.727, -16.211], [1.13, 3.505, -16.215], [-2.104, 9.288, -16.194], [-1.325, 7.025, -16.174], [0.599, 1.37, -14.06], [-3.373, 4.757, -14.015], [-3.413, 7.534, -13.928], [-0.612, 4.713, -13.801], [-3.477, 1.975, -13.791], [1.677, 6.448, -13.426], [-1.616, 6.732, -11.521], [-5.136, 6.346, -11.42], [-5.106, 3.646, -11.357], [-1.68, 3.064, -11.324], [1.702, 7.273, -11.161], [-3.349, 6.724, -10.31], [-0.066, 6.828, -10.177], [-3.402, 3.381, -10.165], [0.022, 3.314, -10.141], [-6.725, 3.453, -10.102], [-3.409, 8.435, -9.056], [0.022, 5.078, -9.024], [-3.334, 5.089, -8.994], [-0.056, 8.484, -8.93], [0.017, 1.705, -8.852], [1.695, 5.072, -7.814], [-1.667, 5.082, -7.797], [-1.742, 8.458, -7.778], [-5.028, 5.081, -7.752], [-1.718, 1.702, -7.742], [-1.696, 6.768, -6.585], [1.686, 6.758, -6.585], [-5.06, 6.781, -6.58], [-5.08, 3.381, -6.575], [-1.692, 3.401, -6.573], [-0.003, 6.766, -5.386], [-3.386, 3.384, -5.379], [-3.38, 6.772, -5.378], [-6.774, 3.388, -5.382], [0.006, 3.389, -5.385], [-3.382, 1.691, -4.188], [-3.387, 5.078, -4.186], [-3.381, 8.464, -4.186], [-0.0, 1.696, -4.189], [0.0, 5.078, -4.186], [1.692, 5.077, -2.992], [-1.692, 1.692, -2.992], [-1.692, 5.077, -2.992], [-1.692, 8.461, -2.992], [-5.077, 5.077, -2.992], [1.692, 6.769, -1.795], [-1.692, 3.384, -1.795], [-1.692, 6.769, -1.795], [-5.077, 3.384, -1.795], [1.692, 3.384, -1.795], [-3.384, 6.769, -0.598], [-6.769, 3.384, -0.598], [0.0, 3.384, -0.598], [0.0, 6.769, -0.598], [-3.384, 3.384, -0.598], [-3.384, 8.461, 0.598], [0.0, 1.692, 0.598], [0.0, 5.077, 0.598], [-3.384, 1.692, 0.598], [-3.384, 5.077, 0.598], [-1.692, 5.077, 1.795], [-1.692, 8.461, 1.795], [-5.077, 5.077, 1.795], [1.692, 5.077, 1.795], [-1.692, 1.692, 1.795], [-1.692, 6.769, 2.992], [-5.077, 3.384, 2.992], [-5.077, 6.769, 2.992], [1.692, 6.769, 2.992], [-1.692, 3.384, 2.992], [-0.001, 3.382, 4.188], [-0.0, 6.767, 4.189], [-3.386, 3.383, 4.188], [-3.385, 6.767, 4.187], [-3.384, 10.151, 4.188], [0.0, 5.074, 5.385], [-3.385, 1.691, 5.385], [-3.384, 5.077, 5.383], [-3.385, 8.458, 5.383], [-0.001, 1.69, 5.385], [-5.077, 5.082, 6.578], [-1.694, 8.449, 6.579], [1.692, 5.08, 6.582], [-1.693, 1.689, 6.582], [-1.694, 5.068, 6.582], [-5.079, 3.381, 7.756], [-1.683, 3.378, 7.784], [1.689, 3.395, 7.782], [-1.692, 6.752, 7.784], [1.682, 6.77, 7.784], [-3.394, 3.348, 8.951], [0.006, 0.028, 8.952], [-3.387, 6.765, 8.978], [0.01, 3.407, 9.002], [-0.012, 6.74, 9.002], [-3.389, 5.023, 10.123], [-3.386, 8.506, 10.123], [0.016, 1.718, 10.162], [-0.021, 8.43, 10.164], [-0.003, 5.074, 10.262], [-1.695, 1.689, 11.319], [-1.732, 8.484, 11.37], [-5.046, 5.046, 11.37], [-1.77, 5.03, 11.404], [1.762, 5.116, 11.406], [-2.064, 6.778, 12.524], [-4.714, 6.751, 12.525], [-1.831, 3.293, 12.576], [1.832, 6.853, 12.577], [-5.083, 3.379, 12.659], [0.125, 2.217, 14.752], [-0.136, 7.924, 14.75], [-0.005, 5.069, 14.861], [-2.844, 4.944, 14.875], [-3.935, 8.582, 14.876], [2.096, 7.326, 17.028], [-2.104, 2.811, 17.031], [-4.526, 6.35, 17.054], [-2.245, 7.176, 17.055], [-5.083, 3.383, 17.701], [-0.004, 5.072, 17.747], [-2.793, 4.991, 19.301], [0.064, 2.268, 19.305], [-0.064, 7.861, 19.305], [-3.981, 8.53, 19.305], [-5.08, 3.367, 20.836], [0.006, 5.062, 20.96], [-2.272, 3.45, 22.423], [-1.624, 7.338, 22.434], [-5.143, 6.172, 22.449], [2.284, 6.682, 22.454]]}, "structure_relaxed_in_r2scan": {"lattice_angstrom": [[3.384, 6.769, 0.0], [-6.769, 3.384, 0.0], [-1.672, -1.443, 40.99]], "species": ["La", "La", "Si", "Si", "Si", "Si", "La", "As", "La", "La", "La", "As", "As", "As", "As", "As", "As", "B", "B", "B", "B", "B", "As", "As", "As", "As", "As", "B", "B", "B", "B", "B", "As", "As", "As", "As", "As", "B", "B", "B", "B", "B", "As", "As", "As", "As", "As", "B", "B", "B", "B", "B", "As", "As", "As", "As", "As", "B", "B", "B", "B", "B", "As", "As", "As", "As", "As", "B", "B", "B", "B", "B", "As", "As", "As", "As", "As", "B", "B", "B", "B", "B", "As", "As", "As", "As", "As", "B", "B", "B", "B", "B", "As", "As", "As", "As", "As", "B", "B", "B", "B", "B", "As", "As", "As", "As", "As", "B", "B", "B", "B", "B", "As", "As", "As", "As", "As", "La", "La", "As", "La", "La", "Si", "Si", "Si", "Si", "La", "La", "La", "La", "La", "La", "Si", "Si", "La", "La", "La", "La"], "cartesian_positions_angstrom": [[-3.379, 4.669, -16.842], [1.605, 6.651, -16.505], [-1.072, 2.8, -16.312], [1.203, 3.569, -16.328], [-2.157, 9.315, -16.28], [-1.382, 7.043, -16.285], [0.633, 1.38, -14.142], [-3.354, 4.768, -13.999], [-3.436, 7.556, -14.002], [-0.596, 4.717, -13.848], [-3.549, 1.984, -13.76], [1.684, 6.486, -13.421], [-1.619, 6.726, -11.504], [-5.135, 6.369, -11.42], [-5.117, 3.652, -11.357], [-1.673, 3.092, -11.326], [1.693, 7.243, -11.155], [-3.357, 6.718, -10.302], [-0.055, 6.815, -10.164], [-3.404, 3.379, -10.177], [0.023, 3.303, -10.138], [-6.732, 3.448, -10.104], [-3.409, 8.432, -9.044], [0.021, 5.064, -9.012], [-3.339, 5.079, -8.992], [-0.054, 8.483, -8.932], [0.012, 1.698, -8.851], [1.697, 5.066, -7.802], [-1.668, 5.072, -7.788], [-1.738, 8.456, -7.776], [-5.032, 5.074, -7.749], [-1.719, 1.701, -7.735], [-1.695, 6.763, -6.584], [1.683, 6.757, -6.581], [-5.061, 6.774, -6.575], [-5.08, 3.377, -6.57], [-1.693, 3.393, -6.565], [-0.004, 6.763, -5.384], [-3.386, 3.381, -5.375], [-3.379, 6.767, -5.378], [-6.775, 3.386, -5.382], [0.006, 3.385, -5.382], [-3.382, 1.688, -4.186], [-3.388, 5.075, -4.184], [-3.382, 8.462, -4.186], [-0.001, 1.693, -4.187], [-0.0, 5.075, -4.186], [1.692, 5.077, -2.992], [-1.692, 1.692, -2.992], [-1.692, 5.077, -2.992], [-1.692, 8.461, -2.992], [-5.077, 5.077, -2.992], [1.692, 6.769, -1.795], [-1.692, 3.384, -1.795], [-1.692, 6.769, -1.795], [-5.077, 3.384, -1.795], [1.692, 3.384, -1.795], [-3.384, 6.769, -0.598], [-6.769, 3.384, -0.598], [0.0, 3.384, -0.598], [0.0, 6.769, -0.598], [-3.384, 3.384, -0.598], [-3.384, 8.461, 0.598], [0.0, 1.692, 0.598], [0.0, 5.077, 0.598], [-3.384, 1.692, 0.598], [-3.384, 5.077, 0.598], [-1.692, 5.077, 1.795], [-1.692, 8.461, 1.795], [-5.077, 5.077, 1.795], [1.692, 5.077, 1.795], [-1.692, 1.692, 1.795], [-1.692, 6.769, 2.992], [-5.077, 3.384, 2.992], [-5.077, 6.769, 2.992], [1.692, 6.769, 2.992], [-1.692, 3.384, 2.992], [-0.001, 3.384, 4.186], [0.0, 6.769, 4.186], [-3.386, 3.385, 4.186], [-3.385, 6.768, 4.185], [-3.383, 10.152, 4.186], [-0.001, 5.076, 5.382], [-3.385, 1.692, 5.38], [-3.385, 5.078, 5.38], [-3.385, 8.459, 5.38], [-0.001, 1.691, 5.38], [-5.078, 5.083, 6.572], [-1.693, 8.453, 6.572], [1.693, 5.082, 6.577], [-1.693, 1.691, 6.575], [-1.694, 5.07, 6.577], [-5.078, 3.383, 7.747], [-1.685, 3.377, 7.774], [1.691, 3.396, 7.774], [-1.693, 6.755, 7.774], [1.682, 6.774, 7.775], [-3.394, 3.354, 8.94], [0.007, 0.026, 8.94], [-3.385, 6.767, 8.968], [0.01, 3.402, 8.986], [-0.013, 6.749, 8.986], [-3.386, 5.029, 10.121], [-3.386, 8.504, 10.12], [0.02, 1.711, 10.154], [-0.023, 8.44, 10.156], [-0.002, 5.076, 10.238], [-1.693, 1.69, 11.313], [-1.732, 8.48, 11.369], [-5.042, 5.053, 11.367], [-1.758, 5.036, 11.397], [1.756, 5.112, 11.396], [-2.031, 6.782, 12.517], [-4.744, 6.749, 12.516], [-1.778, 3.302, 12.562], [1.784, 6.847, 12.56], [-5.086, 3.383, 12.661], [0.117, 2.228, 14.795], [-0.127, 7.919, 14.79], [-0.003, 5.074, 14.817], [-2.848, 4.936, 14.89], [-3.929, 8.595, 14.887], [2.095, 7.312, 17.073], [-2.118, 2.824, 17.067], [-4.526, 6.356, 17.058], [-2.238, 7.194, 17.05], [-5.088, 3.396, 17.747], [-0.019, 5.062, 17.663], [-2.784, 5.01, 19.326], [0.075, 2.279, 19.304], [-0.07, 7.864, 19.325], [-3.962, 8.532, 19.322], [-5.076, 3.382, 20.865], [0.006, 5.073, 20.986], [-2.25, 3.501, 22.45], [-1.591, 7.32, 22.422], [-5.169, 6.197, 22.456], [2.282, 6.639, 22.49]]}}], "notes_on_the_results": {"notes": ["in cell 1 the two interfaces together are rich in the semiconductor's anions, as the search could choose among a face's endings and add atoms; a real contact with fewer to draw on could have another barrier", "a negative interface energy may mean that the two crystals gain by reacting, or may come from where a free chemical potential was put in its range. The barrier is that of the arrangements found, and another search could give a different one", "the search could add or remove atoms at the chemical potentials given, as if from a reservoir, and the interface energy includes what that gained; had the two crystals been their only source, with pure elements left over, the same cells would give −0.54 J/m², or less if those elements reacted in turn"]}, "run_times": ["structure search with the learned potential PET-MAD (138 atoms): 542 s on 16 vCPUs (Intel Xeon).", "r²SCAN relaxation in our DFT code (138 atoms): 124 s on 16 vCPUs (AMD EPYC).", "r²SCAN single point in our DFT code (138 atoms): 695 s on 16 vCPUs (AMD EPYC)."]}